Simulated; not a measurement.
{"series": "Binding of Cl⁻, to give Co(III) with n × chloride, at a net charge of +3 − n", "what_changes": "the number of ligands, n", "about": "These values are gathered from the members' own records, and the series may have further members that aren't given here. A pair of members is compared in the methods that have both. The methods disagree on it if two put it in opposite orders, each by more than any stated margin, and it's otherwise too close to tell if one is within that margin. Signs are counted likewise. A percentage is null where the mean size is within the margin. Agreement between methods doesn't show that they're right.", "quantities": [{"quantity": "log₁₀ K of binding, with 12 outer waters", "methods_and_checks": ["Single points in def2-TZVPD and SMD water, with any CCSD(T) in a local approximation (DLPNO) and near its basis limit, on B3LYP-D4's structures and vibrations of the lowest forms that a learned potential proposed, at 25 °C. Any CCSD(T) has ωB97M-V's outer waters. All methods share their arrangements, which scatter by about 6 kJ/mol a solute, so small differences between members may be chance. Against 553 binding constants that were measured, or follow from measured constants, ωB97M-V's values with 12 outer waters were 2.5 powers of ten off on average (50% of their mean size), with a mean error of +1.8. The other methods' average misses were: PBE0-D3(BJ) 3.3, r²SCAN-D4 2.9, CCSD(T) 2.5 (on 131). Between like-charged cases that differ only in the ion or the ligand, the 2741 changes were off by 67% of their measured mean size, and 92% of the 1754 of a power of ten or more had the right sign. Within one oxidation state, the 2708 changes were off by 67% of their measured mean size, and 92% of the 1736 of a power of ten or more had the right sign. The check of ωB97M-V, whose marks were 2 powers of ten, 50% and 85%, was missed."], "members": [{"member": "n = 1", "note": "[Co(H₂O)₆]³⁺ + Cl⁻ ⇌ [CoCl(H₂O)₅]²⁺ + H₂O. Its record lists a doubt.", "ωB97M-V": 0.8, "PBE0-D3(BJ)": 1.0, "r²SCAN-D4": 1.0, "CCSD(T)": 5.6}, {"member": "n = 2", "note": "[CoCl(H₂O)₅]²⁺ + Cl⁻ ⇌ [CoCl₂(H₂O)₄]⁺ + H₂O. Its record lists a doubt.", "ωB97M-V": -0.6, "PBE0-D3(BJ)": -0.4, "r²SCAN-D4": -0.6, "CCSD(T)": 0.1}, {"member": "n = 5", "note": "[CoCl₄(H₂O)₂]⁻ + Cl⁻ ⇌ [CoCl₅(H₂O)]²⁻ + H₂O. For a cluster of [CoCl₄(H₂O)₂]⁻: Its closed shell is unstable: letting the spins polarise lowers PBE0's energy by 0.01 eV in a small basis, but the energies are the closed shell's. For a cluster of [CoCl₅(H₂O)]²⁻: Its closed shell is unstable: letting the spins polarise lowers PBE0's energy by 0.02 eV in a small basis, but the energies are the closed shell's. Its record lists a doubt.", "ωB97M-V": -5.7, "PBE0-D3(BJ)": -6.3, "r²SCAN-D4": -6.0, "CCSD(T)": -5.0}, {"member": "n = 6", "note": "[CoCl₅(H₂O)]²⁻ + Cl⁻ ⇌ [CoCl₆]³⁻ + H₂O. For a cluster of [CoCl₅(H₂O)]²⁻: Its closed shell is unstable: letting the spins polarise lowers PBE0's energy by 0.02 eV in a small basis, but the energies are the closed shell's. For a cluster of [CoCl₆]³⁻: Its closed shell is unstable: letting the spins polarise lowers PBE0's energy by 0.03 eV in a small basis, but the energies are the closed shell's. Its record lists a doubt.", "ωB97M-V": -7.3, "PBE0-D3(BJ)": -6.9, "r²SCAN-D4": -8.5}], "agreement": {"margin": 0.5, "all methods": {"on_each_member's_sign": {"agree": 3, "disagree": 0, "too_close_to_tell": 1}, "on_each_pair's_order": {"agree": 6, "disagree": 0}}, "PBE0-D3(BJ) against ωB97M-V": {"on_each_member's_sign": {"agree": 3, "disagree": 0, "too_close_to_tell": 1}, "on_each_pair's_order": {"agree": 6, "disagree": 0}, "mean_difference": 0.05, "mean_absolute_difference_as_percent_of_the_mean_size": 9.7, "mean_absolute_difference_in_changes_between_members_as_percent_of_their_mean_size": 10.2}, "r²SCAN-D4 against ωB97M-V": {"on_each_member's_sign": {"agree": 4, "disagree": 0}, "on_each_pair's_order": {"agree": 6, "disagree": 0}, "mean_difference": -0.325, "mean_absolute_difference_as_percent_of_the_mean_size": 11.8, "mean_absolute_difference_in_changes_between_members_as_percent_of_their_mean_size": 15.3}, "CCSD(T) against ωB97M-V": {"on_each_member's_sign": {"agree": 2, "disagree": 0, "too_close_to_tell": 1}, "on_each_pair's_order": {"agree": 3, "disagree": 0}, "mean_difference": 2.07, "mean_absolute_difference_as_percent_of_the_mean_size": 87.3, "mean_absolute_difference_in_changes_between_members_as_percent_of_their_mean_size": 63.1}}}, {"quantity": "log₁₀ K of binding, with no outer waters", "methods_and_checks": ["Single points in def2-TZVPD and SMD water, with any CCSD(T) in a local approximation (DLPNO) and near its basis limit, on B3LYP-D4's structures and vibrations of the lowest forms that a learned potential proposed, at 25 °C. Each species' form was chosen by ωB97M-V, allowing for outer waters, and so needn't be its lowest without them, or in another method. Against 553 binding constants that were measured, or follow from measured constants, ωB97M-V's values with no outer waters were 9.3 powers of ten off on average (185% of their mean size), with a mean error of +9.3. The other methods' average misses were: PBE0-D3(BJ) 10.0, r²SCAN-D4 10.1, LC-ωPBE-D3(BJ) 10.4, CCSD(T) 9.1 (on 188). Between like-charged cases that differ only in the ion or the ligand, the 2741 changes were off by 121% of their measured mean size, and 93% of the 1754 of a power of ten or more had the right sign. Within one oxidation state, the 2708 changes were off by 120% of their measured mean size, and 93% of the 1736 of a power of ten or more had the right sign. The check of ωB97M-V, whose marks were 2 powers of ten, 50% and 85%, was missed."], "members": [{"member": "n = 1", "note": "[Co(H₂O)₆]³⁺ + Cl⁻ ⇌ [CoCl(H₂O)₅]²⁺ + H₂O. Its record lists a doubt.", "ωB97M-V": 14.4, "PBE0-D3(BJ)": 15.7, "r²SCAN-D4": 15.7, "LC-ωPBE-D3(BJ)": 15.6, "CCSD(T)": 19.2}, {"member": "n = 2", "note": "[CoCl(H₂O)₅]²⁺ + Cl⁻ ⇌ [CoCl₂(H₂O)₄]⁺ + H₂O. For [CoCl₂(H₂O)₄]⁺: Its closed shell is unstable: letting the spins polarise lowers PBE0's energy by 0.01 eV in a small basis, but the energies are the closed shell's. Its record lists a doubt.", "ωB97M-V": 10.0, "PBE0-D3(BJ)": 11.0, "r²SCAN-D4": 11.1, "LC-ωPBE-D3(BJ)": 10.8, "CCSD(T)": 10.7}, {"member": "n = 3", "note": "[CoCl₂(H₂O)₄]⁺ + Cl⁻ ⇌ [CoCl₃(H₂O)₃] + H₂O. For [CoCl₂(H₂O)₄]⁺: Its closed shell is unstable: letting the spins polarise lowers PBE0's energy by 0.01 eV in a small basis, but the energies are the closed shell's. Its record lists a doubt.", "ωB97M-V": 9.4, "PBE0-D3(BJ)": 10.2, "r²SCAN-D4": 10.3, "LC-ωPBE-D3(BJ)": 10.2, "CCSD(T)": 11.7}, {"member": "n = 4", "note": "[CoCl₃(H₂O)₃] + Cl⁻ ⇌ [CoCl₄(H₂O)₂]⁻ + H₂O. For [CoCl₄(H₂O)₂]⁻: Its closed shell is unstable: letting the spins polarise lowers PBE0's energy by 0.01 eV in a small basis, but the energies are the closed shell's. Its record lists a doubt.", "ωB97M-V": 4.0, "PBE0-D3(BJ)": 4.7, "r²SCAN-D4": 4.9, "LC-ωPBE-D3(BJ)": 4.5, "CCSD(T)": 5.5}, {"member": "n = 5", "note": "[CoCl₄(H₂O)₂]⁻ + Cl⁻ ⇌ [CoCl₅(H₂O)]²⁻ + H₂O. For [CoCl₄(H₂O)₂]⁻: Its closed shell is unstable: letting the spins polarise lowers PBE0's energy by 0.01 eV in a small basis, but the energies are the closed shell's. For [CoCl₅(H₂O)]²⁻: Its closed shell is unstable: letting the spins polarise lowers PBE0's energy by 0.04 eV in a small basis, but the energies are the closed shell's. Its record lists a doubt.", "ωB97M-V": -1.3, "PBE0-D3(BJ)": -0.8, "r²SCAN-D4": -1.0, "LC-ωPBE-D3(BJ)": -1.4, "CCSD(T)": -0.6}, {"member": "n = 6", "note": "[CoCl₅(H₂O)]²⁻ + Cl⁻ ⇌ [CoCl₆]³⁻ + H₂O. For [CoCl₅(H₂O)]²⁻: Its closed shell is unstable: letting the spins polarise lowers PBE0's energy by 0.04 eV in a small basis, but the energies are the closed shell's. For [CoCl₆]³⁻: Its closed shell is unstable: letting the spins polarise lowers PBE0's energy by 0.06 eV in a small basis, but the energies are the closed shell's. Its record lists a doubt.", "ωB97M-V": -6.0, "PBE0-D3(BJ)": -6.2, "r²SCAN-D4": -6.3, "LC-ωPBE-D3(BJ)": -6.5}], "agreement": {"margin": 0.5, "all methods": {"on_each_member's_sign": {"agree": 6, "disagree": 0}, "on_each_pair's_order": {"agree": 14, "disagree": 1}}, "PBE0-D3(BJ) against ωB97M-V": {"on_each_member's_sign": {"agree": 6, "disagree": 0}, "on_each_pair's_order": {"agree": 15, "disagree": 0}, "mean_difference": 0.683, "mean_absolute_difference_as_percent_of_the_mean_size": 10.0, "mean_absolute_difference_in_changes_between_members_as_percent_of_their_mean_size": 6.4}, "r²SCAN-D4 against ωB97M-V": {"on_each_member's_sign": {"agree": 6, "disagree": 0}, "on_each_pair's_order": {"agree": 15, "disagree": 0}, "mean_difference": 0.7, "mean_absolute_difference_as_percent_of_the_mean_size": 10.6, "mean_absolute_difference_in_changes_between_members_as_percent_of_their_mean_size": 7.4}, "LC-ωPBE-D3(BJ) against ωB97M-V": {"on_each_member's_sign": {"agree": 6, "disagree": 0}, "on_each_pair's_order": {"agree": 15, "disagree": 0}, "mean_difference": 0.45, "mean_absolute_difference_as_percent_of_the_mean_size": 8.6, "mean_absolute_difference_in_changes_between_members_as_percent_of_their_mean_size": 8.1}, "CCSD(T) against ωB97M-V": {"on_each_member's_sign": {"agree": 5, "disagree": 0}, "on_each_pair's_order": {"agree": 9, "disagree": 1}, "mean_difference": 2.0, "mean_absolute_difference_as_percent_of_the_mean_size": 25.6, "mean_absolute_difference_in_changes_between_members_as_percent_of_their_mean_size": 26.2}}}, {"quantity": "the product's shortest bond from the centre to that ligand, in Å", "methods_and_checks": ["B3LYP-D4 in C-PCM water, with no outer waters. Each species' form was chosen by ωB97M-V, allowing for outer waters, and so needn't be its lowest without them, or in another method."], "members": [{"member": "n = 1", "note": "In [CoCl(H₂O)₅]²⁺.", "B3LYP-D4": 2.213}, {"member": "n = 2", "note": "In [CoCl₂(H₂O)₄]⁺. For [CoCl₂(H₂O)₄]⁺: Its closed shell is unstable: letting the spins polarise lowers PBE0's energy by 0.01 eV in a small basis, but the energies are the closed shell's.", "B3LYP-D4": 2.251}, {"member": "n = 3", "note": "In [CoCl₃(H₂O)₃].", "B3LYP-D4": 2.235}, {"member": "n = 4", "note": "In [CoCl₄(H₂O)₂]⁻. For [CoCl₄(H₂O)₂]⁻: Its closed shell is unstable: letting the spins polarise lowers PBE0's energy by 0.01 eV in a small basis, but the energies are the closed shell's.", "B3LYP-D4": 2.249}, {"member": "n = 5", "note": "In [CoCl₅(H₂O)]²⁻. For [CoCl₅(H₂O)]²⁻: Its closed shell is unstable: letting the spins polarise lowers PBE0's energy by 0.04 eV in a small basis, but the energies are the closed shell's.", "B3LYP-D4": 2.261}, {"member": "n = 6", "note": "In [CoCl₆]³⁻. For [CoCl₆]³⁻: Its closed shell is unstable: letting the spins polarise lowers PBE0's energy by 0.06 eV in a small basis, but the energies are the closed shell's.", "B3LYP-D4": 2.334}]}]}